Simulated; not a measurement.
{"formula": "ZnGa2Al9", "space_group": "P4/mmm", "property": "Bader charges", "method": {"name": "r²SCAN, with Bader's analysis of the density", "program": "our DFT code", "known_error": "In our tests on over 100 crystals, our DFT code's and VASP's mean charges of an element differed by 0.01 e in the median, and by about 0.3 e at most, in perchlorates, where our DFT code's match a calculation with all the electrons."}, "notes": ["Sites are numbered by element in the order of the structure's list, and are given only where an element's atoms differ by 0.05 e or more.", "A Bader charge is not an oxidation state: in a salt it's usually smaller, and in an alloy it also counts how the atoms share the space.", "Our own script averages the atoms' charges, and gives any maximum of the density on a bond between two like atoms of a non-metal or metalloid to those atoms.", "Electrons between the atoms, as in an electride, count as an atom's unless the density has a maximum there."], "values": {"mean_charges_e": {"Zn": -0.61, "Ga": -0.89, "Al": 0.27}, "charges_of_unlike_sites_e": {"Al1": 0.2, "Al2": 0.3, "Al3": 0.29, "Al4": 0.25}, "mean_basin_volumes_Å3": {"Zn": 17.3, "Ga": 20.0, "Al": 14.9}}, "structure": {"cell": {"a": 3.999, "c": 11.968}, "sites": [["Zn", "1a", 0, 0, 0], ["Ga", "2g", 0, 0, 0.3334], ["Al", "1c", 0.5, 0.5, 0], ["Al", "2e", 0, 0.5, 0.5], ["Al", "2h", 0.5, 0.5, 0.3328], ["Al", "4i", 0, 0.5, 0.1641]], "relaxed_in": "r²SCAN", "starting_structure": "a calculated one from the Alexandria database"}, "ground_state": {"method": "r²SCAN", "program": "our DFT code", "energy_above_hull_meV_per_atom": 52, "magnetic_order": "none"}, "run_times": {"this_property": ["Our DFT code, r²SCAN single point with Bader charges (12 atoms, 486 k-points): 20 s on 4 vCPUs (AMD EPYC)."]}}